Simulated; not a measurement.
{"step": "BH2N(CH3)2* → BHN(CH3)2* + H*", "face": "Mo(111)", "about": "Part of a network of reactions for the thermal atomic layer deposition of Mo on itself. The slab was cut from the crystal at rev-vdW-DF2's lattice (a = 3.149 Å), and is 9.7 Å thick, with its lowest 50% of atoms held. In rev-vdW-DF2 its surface energy is 8% above that of the lowest face that was tried, (110). In rev-vdW-DF2's tests of this slab with Cl, CO and an adatom, a finer k-mesh than the energies' moved an energy of adsorption by up to 0.03 eV (1.5%), a wider cell (where the site was the same) by 0.010 eV (0.6%), and more held layers by 0.06 eV (3.7%), where the percentages are of those energies' mean size.", "method": "Plane-wave PAW DFT in our DFT code. rev-vdW-DF2 made the structures and vibrations, from starts that learned potentials proposed, and r²SCAN+rVV10, optB88-vdW and RPBE are single points on those structures. optB88-vdW is close kin to rev-vdW-DF2, so their agreement shows little, and RPBE has no dispersion, so it binds large fragments too weakly. A star marks what is adsorbed. Each fragment is alone in its cell on a clean face, where a film that grows is crowded and rough. Energies are electronic, with no zero-point energy unless they say so. The slab is Mo84, with its lowest 42 atoms held, in a cell of 1.20 nm² by 27.5 Å, with a dipole correction. Its k-mesh is 2×2 shifted for structures and 3×3 shifted for energies, which are extrapolated from a Gaussian smearing of 0.2 eV. Each energy had a search for lower electronic states. rev-vdW-DF2's also tested for a magnet, and the other methods have spin only where it found one. Wavenumbers are with the slab held still, so by the reduced mass the stretch of a bond to one of its atoms is too low, by up to about half where that atom is much the lighter. Reactants and products are each at their lowest found, and apart, from runs that aren't among those timed here. Free molecules and solids were relaxed in rev-vdW-DF2 too, in cells and meshes of their own, and each method has one cutoff for them and the slab. Atoms count as bonded within 1.22 times the sum of their covalent radii plus 0.1 Å, and hollows of different stacking aren't told apart.", "search": "The learned potential PET-MAD began 18 scans and 40 guesses with the bonds half made, and refined the lowest, which it also tried at 24 other places. Another learned potential climbed from 32 copies of the lowest tops. DFT tried 3 of the lowest paths, and a lower one may exist. Moves between sites and conformers are taken to be faster than the step. One calculator jumped between all these structures, which is the likely cause of any warning on its trajectory's energy.", "known_errors": ["Against 15 barriers of small molecules on Ru, Rh, Ir and NiAl, derived from measurements (three are those of functionals that match molecular beams, one of them RPBE), the mean absolute error was 0.41 eV (46% of the mean size) in rev-vdW-DF2, 0.50 (55%) in r²SCAN+rVV10, 0.35 (39%) in optB88-vdW and 0.16 (18%) in RPBE. On average rev-vdW-DF2 put the 7 from the gas 0.56 eV (77%) too low, the 5 splittings on the surface 0.29 eV (31%) too low and the 3 recombinations 0.28 eV (22%) too high. In rev-vdW-DF2, 29 differences between them of over 0.2 eV (0.87 on average) were 58% off, and 86% had the right sign. So rev-vdW-DF2 missed our pass mark (0.2 eV and 25%, with differences under 50% off and 85% right in sign). RPBE met it. Trends between faces are barely tested. No measured case had a halogen, a precursor or a large ligand, or was on Mo or a silicide.", "A random 162 steps were searched again on PET-MAD alone, about three times as hard and from another seed. In rev-vdW-DF2 its top was over 0.1 eV lower (about 14% of a typical barrier) in 24, and that much higher in 11. Only 10 of the lower ones were converged saddles that lead to the products, and those were at most 0.5 eV lower.", "As a test of the program alone, VASP made r²SCAN+rVV10 single points on the same structures for 1099 steps of smaller fragments without spin. Its barriers differed from our DFT code's by a mean 0.004 eV (0.6% of their mean size), and by at most 0.03."], "outcome": "The top is a saddle that was converged on DFT's forces, with a negative curvature along its mode. DFT relaxations from its two sides gave the structures before and after it. Those could stop at 0.05 eV/Å, so either may be a shelf and no true minimum.", "top_above_the_reactants_eV": {"rev-vdW-DF2": 0.19, "r²SCAN+rVV10": 0.18, "optB88-vdW": 0.16, "RPBE": 0.09, "range": "0.10 eV, 65% of their mean size (0.03 eV without RPBE)"}, "top_above_the_free_molecule_eV": {"rev-vdW-DF2": -1.74, "r²SCAN+rVV10": -2.03, "optB88-vdW": -1.62, "RPBE": -0.68, "range": "1.35 eV, 89% of their mean size (0.41 eV without RPBE)", "signs": "agree"}, "reaction_energy_eV": {"rev-vdW-DF2": -0.23, "r²SCAN+rVV10": -0.32, "optB88-vdW": -0.2, "RPBE": -0.29, "range": "0.12 eV, 46% of their mean size (0.12 eV without RPBE)", "signs": "agree"}, "rates": {"about": "By transition-state theory, at kT/h over the highest in free energy of the top and the two sides, with no tunnelling, diffusion or count of equivalent paths. Where two fragments meet, a constant is per site, and is to be multiplied by both coverages. The adsorbate's atoms vibrate harmonically on a rigid slab, with imaginary modes and those under 50 cm⁻¹ raised to that, which understates the entropy of what is loosely bound.", "°C": [200, 300, 400], "forward": {"rev-vdW-DF2_zero_point_change_to_the_top_eV": -0.08, "rev-vdW-DF2_prefactor_over_the_top_at_300_°C_per_s": "1.6e+13", "log10_rate_constant_per_s": {"rev-vdW-DF2": [12.0, 12.3, 12.5], "r²SCAN+rVV10": [12.1, 12.3, 12.5], "optB88-vdW": [12.3, 12.5, 12.7], "RPBE": [13.0, 13.1, 13.1], "range": [1.0, 0.8, 0.6], "range_without_RPBE": [0.3, 0.2, 0.2]}}, "backward": {"rev-vdW-DF2_zero_point_change_to_the_top_eV": 0.01, "rev-vdW-DF2_prefactor_over_the_top_at_300_°C_per_s": "5.4e+12", "log10_rate_constant_per_s": {"rev-vdW-DF2": [8.2, 9.0, 9.6], "r²SCAN+rVV10": [7.3, 8.3, 9.0], "optB88-vdW": [8.7, 9.4, 9.9], "RPBE": [8.5, 9.2, 9.7], "range": [1.4, 1.1, 0.9], "range_without_RPBE": [1.4, 1.1, 0.9]}}, "from_the_gas": {"about": "Of an ideal gas that is trapped at every collision, and then either leaves or takes this step, on 15 sites a nm².", "collisions_per_site_and_s_at_10_Pa": [11000.0, 9700.0, 9000.0], "log10_chance_per_collision": {"rev-vdW-DF2": [0.0, 0.0, 0.0], "r²SCAN+rVV10": [0.0, 0.0, 0.0], "optB88-vdW": [0.0, 0.0, 0.0], "RPBE": [0.0, 0.0, 0.0], "range": [0.0, 0.0, 0.0], "range_without_RPBE": [0.0, 0.0, 0.0]}}}, "in_rev-vdW-DF2": {"apart": {"BH2N(CH3)2*": "B to 4 Mo; H to 1 Mo (×2); N to 1 Mo", "BHN(CH3)2*": "B to 4 Mo; H to 1 Mo; N to 1 Mo", "H*": "H to 2 Mo"}, "along_the_path": {"before": {"eV_against_the_top_on_the_structures_mesh": -0.11, "parting_B1–H3_Å": 1.34, "bonded": "B to 3 Mo; H to 1 Mo (×2); N to 1 Mo"}, "top": {"eV_against_the_top_on_the_structures_mesh": 0.0, "parting_B1–H3_Å": 1.75, "bonded": "B to 3 Mo; H to 1 Mo (×2); N to 1 Mo"}, "after": {"eV_against_the_top_on_the_structures_mesh": -0.39, "parting_B1–H3_Å": 2.97, "bonded": "B to 4 Mo; H to 1 Mo; H to 2 Mo; N to 1 Mo"}}, "at_the_top": {"bonds_to_the_slab_Å": {"B1–Mo(s)": [2.17, 2.44, 2.55], "H2–Mo(s)": [1.93], "H3–Mo(s)": [1.82], "N4–Mo(s)": [2.26]}, "own_bonds_Å": {"B1–H2": 1.3, "B1–N4": 1.51, "N4–C5": 1.48, "N4–C9": 1.48}, "bader_charge_e": -0.76, "bader_charges_e": {"B1": 0.85, "N4": -1.39, "C5": 0.31, "C9": 0.29}, "work_function_eV": {"clean": 4.27, "with_it": 3.71}, "d_band_centre_of_the_bonded_atoms_when_clean_eV": -0.13, "largest_move_of_a_slab_atom_Å": 0.18, "wavenumbers_cm-1": "626i 73 116 129 191 204 220 246 323 403 436 545 572 608 808 977 1013 1074 1114 1137 1233 1379 1397 1412 1414 1428 1436 1448 1526 1798 2897 2900 2970 2978 3001 3019", "structure_Å": "B1 0.00 0.00 1.11; H2 0.56 -1.03 1.67; H3 1.19 1.28 1.03; N4 -1.05 0.54 2.05; C5 -1.75 -0.46 2.88; H6 -2.69 -0.05 3.26; H7 -1.97 -1.35 2.27; H8 -1.11 -0.76 3.73; C9 -0.70 1.73 2.87; H10 0.03 1.45 3.66; H11 -1.61 2.12 3.34; H12 -0.26 2.51 2.23; Mo(s) 0.74 0.93 -0.71; Mo(s) -1.95 1.30 0.12; Mo(s) 1.49 -1.64 0.09"}}, "notes": ["No barrier was sought between the gas and its adsorbed state."], "run_times": ["a search for a fragment's poses with the learned potential PET-MAD (96 atoms): 588 s on 16 vCPUs (Intel Xeon).", "a search for a step's saddles with the learned potential PET-MAD (96 atoms): 574 s on 16 vCPUs (AMD EPYC).", "rev-vdW-DF2 search for a saddle and its ends in our DFT code, with the learned potential PET-MAD choosing the steps (96 atoms): 1,256 s on 16 vCPUs (Intel Xeon).", "rev-vdW-DF2 relaxation of a slab in our DFT code (84 atoms): 71 s on 16 vCPUs (Intel Xeon).", "rev-vdW-DF2 single point on a slab in our DFT code, with a search for lower electronic states, 3 runs (84 to 96 atoms): 73 to 1,817 s each on 16 vCPUs (AMD EPYC, Intel Xeon).", "r²SCAN+rVV10 single point on a slab in our DFT code, with a search for lower electronic states, 2 runs (84 to 96 atoms): 220 to 477 s each on 16 vCPUs (AMD EPYC, Intel Xeon).", "optB88-vdW single point on a slab in our DFT code, with a search for lower electronic states, 2 runs (84 to 96 atoms): 70 to 336 s each on 16 vCPUs (AMD EPYC, Intel Xeon).", "RPBE single point on a slab in our DFT code, with a search for lower electronic states, 2 runs (84 to 96 atoms): 80 to 100 s each on 16 vCPUs (AMD EPYC).", "searches for saddles and their ends with a learned potential, and not DFT (96 atoms): 29 s on one shared H100.", "rev-vdW-DF2 force constants of an adsorbate by finite differences in our DFT code, 2 runs (96 atoms): 1,558 to 1,928 s each on 16 vCPUs (Intel Xeon)."]}